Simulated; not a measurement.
{"formula": "CdZnO2", "space_group": "I-42d", "property": "refractive index and optical absorption", "method": {"name": "r²SCAN by independent particles, moved to HSE06's gap, without excitons, local fields, phonons or spin–orbit coupling", "program": "dft", "known_error": "In our tests on 54 crystals with direct gaps over 1.2 eV, it missed the refractive index measured below the gap by 3% on average, while Abbe numbers were about a quarter too high, and absorption near the edge was often only half the measured."}, "notes": ["The onsets share the error of HSE06's gap. In our tests on 31 oxides and halides of Zn, Cd, Ga, In, Ge, Sn or Sb, HSE06's gap was nearly always narrower than the measured one, by 0.55 eV on average.", "The remaining notes are on the crystal's structure and ground state.", "The gap of an oxide of Zn, Cd, In or tetravalent Sn in r²SCAN is often half the real one."], "caution": "Some of these results are doubtful; see the notes after them.", "values": {"refractive_index_at_long_wavelengths": 2.19, "electronic_permittivity": 4.79, "refractive_index_at_589_nm": 2.22, "refractive_index_at_589_nm_by_polarisation": {"across c": 2.24, "along c": 2.19}, "birefringence_at_long_wavelengths": 0.004, "birefringence_at_589_nm": 0.052, "abbe_number": null, "onset_of_direct_absorption_at_1_per_μm_eV": 1.47, "onset_above_band_gap_eV": 0.02, "onset_of_direct_absorption_at_10_per_μm_eV": 1.95, "direct_absorption_at_589_nm_per_μm": 11, "efficiency_of_an_ideal_solar_cell_0.5_μm_thick_by_direct_absorption_percent": 32.0}, "structure": {"cell": {"a": 4.87, "c": 9.325}, "sites": [["Cd", "4a", 0, 0, 0], ["Zn", "4b", 0, 0, 0.5], ["O", "8d", 0.2898, 0.25, 0.125]], "relaxed_in": "r²SCAN", "starting_structure": "a calculated one from the Alexandria database"}, "ground_state": {"method": "r²SCAN", "program": "dft", "energy_above_hull_meV_per_atom": 56, "magnetic_order": "none"}, "notes_on_the_results": {"notes": ["Every transition is moved up by 1.10 eV, which makes the least direct gap 1.45 eV, as in HSE06. That is also its band gap.", "The transition across r²SCAN's least direct gap, at Γ, is allowed: its Kane energy 2|p|²/m is 1.38 eV, as a mean over polarisations (0.00 across c and 4.1 along c). Another strong transition lies only 0.05 eV higher, and isn't counted.", "The polarisations' onsets lie close together: their spread, from where one reaches 1 per μm to where all do, is 0.04 eV.", "Up to 8 eV, the mean ε₂, smoothed by 0.1 eV, has peaks of 2.3 at 2.0 eV and 1.9 at 6.3 eV.", "Light of 589 nm lies above the direct gap, so the index there is the real part of a complex one, which we haven't tested and which can change fast with the wavelength. The mean index doesn't rise from 656 nm to 486, where it is 2.33 and 2.08, so it has no Abbe number.", "Sunlight (AM1.5G) offers 30.7 mA/cm² above the band gap of 1.45 eV, of which a film 500 nm thick on a mirror, with no reflection at its front, absorbs 30.0. With only the radiative loss of a perfect absorber with that gap, a film's efficiency would be 32.0%. That is as uncertain as the absorption near the edge.", "The shift exceeds the gap that it corrects, so the strength of the absorption near the edge is uncertain.", "The remaining notes are on the crystal's structure and ground state.", "Another structure of this formula, one from Alexandria in space group Pna2_1, lies 15 meV per atom below the crystal."]}, "run_times": {"this_property": ["HSE06 single point (8 atoms, 147 k-points): 12 s on 16 vCPUs (AMD EPYC).", "r²SCAN single point with independent-particle optics (8 atoms, 288 k-points, 144-point k-mesh for the optics, 69 bands, k·p interpolation between the k-points): 48 s on 4 vCPUs (AMD EPYC).", "r²SCAN single point with independent-particle optics (8 atoms, 288 k-points, 1 k-point for the optics, 10 empty bands): 14 s on 4 vCPUs (AMD EPYC).", "Together these used 7.3 vCPU-minutes."]}}